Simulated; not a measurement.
{"formula": "InAl3As4", "space_group": "P-43m", "property": "a dopant's or impurity's charge states, levels and formation energy", "of": {"defect": "P on As's site"}, "series": ["Guests on As's site in InAl3As4 (P-43m)", "P on As's site in different crystals"], "results": {"r²SCAN": {"method": {"name": "r²SCAN supercell at one k-point, searched from several starting structures in PBEsol, corrected for its size, and set against HSE06's band edges, with the energies of the states that are stable or nearly so from a larger supercell of 96 atoms", "program": "VASP 6.6.1 for the supercells and the alignment of the band edges, and our DFT code for the host's permittivities, gap in HSE06 and competing phases, with our own scripts for the search, the relaxations and the size correction", "known_error": "As it's run here, against 16 measured levels of s and p elements on a site (12 in Si or Ge), this method was 0.09 eV off on average, or 7% of the gap (34% at worst), where guessing mid-gap is 31% off. That passed our mark. It gave no value for 2 more. The tests of the method as it's run here weren't blind: the calculation, and our rules for which values count, were refined after results on those cases had been seen, though nothing was fitted to them. Formation energies were checked only for 8 interstitial 3d metals in Si, and were 0.43 eV (16%) from measured ones on average, and mostly too low.", "formation_energies": "They are VASP's, all lowered by 0.01 eV, which is our DFT code's difference from it on single points at a charge of 0, each with its own elements. That is because VASP's PAW files here are lighter."}, "values": {"host_band_gap_in_HSE06_eV": 2.15, "stable_charges": [0], "transition_levels": [], "formation_energy_with_fermi_level_at_valence_band_top_eV": {"0": 0.11}, "formation_energy_with_fermi_level_in_mid_gap_eV": 0.11, "growth_for_these_energies": {"favours_the_defect": "most", "chemical_potentials_from_elements_at_0_K_eV": {"P": -0.24, "As": 0.0}, "in_equilibrium_with": ["the phases into which the crystal would decompose, in its place", "solid AlAs from the Materials Project", "solid AlP from the Materials Project"]}}, "bader_charges": {"method": "Bader's partition of r²SCAN's density in our DFT code, on VASP's structures and spins, in units of e. They are usually much smaller than formal charges.", "by_the_cell's_charge": {"0": {"guest": -1.89, "atom_that_it_replaces": -1.78, "nearest_neighbours": [{"element": "In", "count": 1, "mean_charge": 0.86, "in_the_perfect_crystal": 0.83}, {"element": "Al", "count": 3, "mean_charge": 2.11, "in_the_perfect_crystal": 2.09}]}}}, "second_code": {"method": "Our DFT code repeated the stable states in r²SCAN as single points on VASP's structures and spins, with its own PAW files and its own energies of the elements. It then searched each for a lower electronic state, with the spin free and the atoms held. The structures, the band edges, any change in a larger supercell and any hydrogen-like estimate are taken from the first calculation, so those aren't checked.", "formation_energy_from_the_elements_in_mid_gap": {"VASP_eV": -0.13, "dft_eV": -0.13, "difference_as_percent": -5.6}, "search_by_charge": {"0": "It found no state more than 0.05 eV lower."}}}, "HSE06": {"method": {"name": "HSE06 supercell at one k-point, with the atoms relaxed from where r²SCAN left them after a search in PBEsol, and corrected for its size, with r²SCAN's changes of energy in a larger supercell of 96 atoms", "program": "Our DFT code, after the semilocal runs in VASP 6.6.1, with our own scripts for the search, the relaxations and the size correction", "known_error": "As it's run here, against 18 measured levels of s and p elements on a site (13 in Si or Ge), this method was 0.08 eV off on average, or 9% of the gap (36% at worst), and mostly too high, where guessing mid-gap is 32% off. That passed our mark. The tests of the method as it's run here weren't blind: the calculation, and our rules for which values count, were refined after results on those cases had been seen, though nothing was fitted to them."}, "values": {"host_band_gap_eV": 2.15, "stable_charges": [0], "transition_levels": []}}, "DD-RSH-CAM": {"method": {"name": "DD-RSH-CAM supercell at one k-point, with the atoms relaxed from where r²SCAN left them after a search in PBEsol, and corrected for its size, with r²SCAN's changes of energy in a larger supercell of 96 atoms", "program": "Our DFT code, after the semilocal runs in VASP 6.6.1, with our own scripts for the search, the relaxations and the size correction", "known_error": "As it's run here, against 16 measured levels of s and p elements on a site (13 in Si or Ge), this method was 0.10 eV off on average, or 10% of the gap (42% at worst), and mostly too high, where guessing mid-gap is 31% off. That passed our mark. It gave no value for 2 more. The tests of the method as it's run here weren't blind: the calculation, and our rules for which values count, were refined after results on those cases had been seen, though nothing was fitted to them."}, "values": {"host_band_gap_eV": 2.26, "stable_charges": [0], "transition_levels": []}}}, "agreement": "The functionals r²SCAN, HSE06 and DD-RSH-CAM agree that this defect stays neutral, with no donor or acceptor level. These results aren't independent: the hybrids start from r²SCAN's structures and spins, or from each other's, and try no other charge, and r²SCAN takes HSE06's band edges.", "formation_energy_from_the_elements_in_mid_gap": {"about": "The guest comes from its element at 0 K, and any atom that it replaces returns to its own, so no compound limits their chemical potentials. The Fermi level is in the middle of HSE06's gap, and each method has its own lowest charge there. The elements have r²SCAN's structures and magnetic orders in each method, but for weak moments and moves worth under 0.05 eV, and any change that r²SCAN found in a larger supercell is added in each. Unless it's noted otherwise, the r²SCAN and rev-vdW-DF2 values are VASP's, shifted by our DFT code's difference from it on single points in r²SCAN. The HSE06 value comes from the same code and supercells as its levels, with no dispersion forces. The rev-vdW-DF2 value comes from single points in VASP on r²SCAN's structures and spins, at each charge within 0.5 eV of the lowest in r²SCAN. HSE06's and rev-vdW-DF2's formation energies haven't been checked against measurements.", "r²SCAN": {"program": "VASP, shifted towards our DFT code", "charge": 0, "energy_eV": -0.13}, "HSE06": {"program": "our DFT code", "charge": 0, "energy_eV": -0.13, "by_charge_with_fermi_level_at_valence_band_top_eV": {"0": -0.13}}, "rev-vdW-DF2": {"program": "VASP, shifted towards our DFT code", "charge": 0, "energy_eV": -0.19}, "agreement": {"on_the_sign": "they agree", "spread_eV": 0.06, "spread_as_percent_of_the_mean_size": 40}}, "explaining_quantities": {"about": "These are for the first supercell, and the charges that came out stable, except those whose energy is only an estimate. Each functional relaxes from the last one's structure, and stops once it's predicted to gain under 8 meV more (16 in r²SCAN, after its first step), so distances may be a few hundredths of an Å off its own minimum, or still the last one's. One k-point can split bonds that should be equal, by as much as 6% for a soft centre in a narrow gap, and so a splitting of that size doesn't show a real distortion. A guest's move off its site may be false too. Orbitals are Kohn–Sham ones at the supercell's one k-point, which misses the band edges, and count from that functional's own valence-band top with no correction for the cell's charge, so they aren't transition levels. The nearest atoms needn't all be bonded.", "host_band_edges_on_r²SCAN's_structure_with_the_mean_potentials_aligned": {"r²SCAN": {"valence_band_top_eV": 0.0, "conduction_band_bottom_eV": 1.87}, "HSE06": {"valence_band_top_eV": -0.21, "conduction_band_bottom_eV": 1.94}}, "host_static_permittivity_in_r²SCAN_principal_values": [11.2, 11.2, 11.2], "r²SCAN": {"moments_and_shares": "within VASP's atomic spheres", "nearest_atoms_of_the_replaced_atom_Å": {"Al": [2.47, 2.47, 2.47], "In": [2.61]}, "by_charge": {"0": {"no_atom_moved_in_this_functional": true, "nearest_atoms_Å": {"Al": [2.4, 2.4, 2.4], "In": [2.56]}, "guest_off_its_site_Å": 0.0, "largest_move_of_a_host_atom_Å": 0.07, "the_cell's_moment_μB": 0, "highest_filled_orbital": {"eV": -0.45, "percent_on_the_guest": 2}, "lowest_empty_orbital": {"eV": 2.23, "percent_on_the_guest": 0}}}}, "HSE06": {"moments_and_shares": "Hirshfeld's and Voronoi's, in our DFT code", "nearest_atoms_of_the_replaced_atom_Å": {"Al": [2.47, 2.47, 2.47], "In": [2.6]}, "by_charge": {"0": {"no_atom_moved_in_this_functional": true, "nearest_atoms_Å": {"Al": [2.4, 2.4, 2.4], "In": [2.55]}, "guest_off_its_site_Å": 0.0, "largest_move_of_a_host_atom_Å": 0.07, "the_cell's_moment_μB": 0, "highest_filled_orbital": {"eV": -0.49, "percent_on_the_guest": 2}, "lowest_empty_orbital": {"eV": 2.54, "percent_on_the_guest": 2}}}}, "DD-RSH-CAM": {"moments_and_shares": "Hirshfeld's and Voronoi's, in our DFT code", "nearest_atoms_of_the_replaced_atom_Å": {"Al": [2.47, 2.47, 2.47], "In": [2.61]}, "by_charge": {"0": {"no_atom_moved_in_this_functional": true, "nearest_atoms_Å": {"Al": [2.4, 2.4, 2.4], "In": [2.56]}, "guest_off_its_site_Å": 0.0, "largest_move_of_a_host_atom_Å": 0.07, "the_cell's_moment_μB": 0, "highest_filled_orbital": {"eV": -0.49, "percent_on_the_guest": 2}, "lowest_empty_orbital": {"eV": 2.63, "percent_on_the_guest": 2}}}}}, "structure": {"host": {"relaxed_in": "r²SCAN", "relaxed_by": "our DFT code", "cell": {"a": 5.781}, "sites": [["In", "1a", 0, 0, 0], ["Al", "3c", 0, 0.5, 0.5], ["As", "4e", 0.2605, 0.2605, 0.2605]], "starting_structure": "an ordered model of a disordered alloy, made by putting other elements into a structure from the Materials Project or the Crystallography Open Database and relaxing it with the learned potential PET-OMat"}, "defect_in_r²SCAN": {"supercell_vectors_Å": [[-5.781, -5.781, 5.781], [-5.781, 5.781, 5.781], [-5.781, 0.0, -11.561]], "the_16_nearest_atoms_from_the_guest_by_charge_Å": {"0": [["Al", -1.46, 1.34, 1.35], ["Al", 1.35, -1.46, 1.35], ["Al", 1.35, 1.34, -1.46], ["In", -1.47, -1.48, -1.47], ["As", 0.0, 2.76, 2.76], ["As", 2.76, 2.76, 0.0], ["As", 2.76, 0.0, 2.76], ["As", 0.0, 2.75, -2.99], ["As", -2.99, 2.75, 0.01], ["As", 0.0, -2.99, 2.75], ["As", 2.76, -3.0, 0.0], ["As", -3.0, 0.0, 2.76], ["As", 2.76, 0.0, -3.0], ["As", -3.0, -3.0, 0.0], ["As", -3.0, 0.0, -3.0], ["As", 0.0, -3.0, -3.0]]}}}, "notes": {"on all the methods": ["Charges from +2 to −2 were calculated, in a supercell of 48 atoms whose images lie 10.0 Å apart. There, at one mean-value k-point, away from Γ, VASP relaxed 25 defect structures with PBEsol, and then, with r²SCAN, the best at each charge that the defect held. A relaxation stops, often at its first step in the second functional, once it is predicted to gain under 4 meV more in the first or 8 meV in the second (16 after its first step), and that gain is counted. One that runs out of steps may have up to 50 meV left. The size correction (after Kumagai and Oba) uses a static permittivity of 11.2. Of the structures in PBEsol, 4 began from random distortions, at a charge of 0. Where PBEsol left other forms near the best there, the lowest few were relaxed in r²SCAN too. Last, one in PBEsol began from the best structure of a nearby charge. That stage found no clearly lower state that is counted.", "An electron that might trap itself beside it wasn't sought.", "Only the nearest neighbours are listed, so longer bonds may be left out.", "Every value leaves out spin–orbit coupling, which in r²SCAN narrows the host's gap by 0.10 eV (5%).", "The host was relaxed with its symmetry kept. On a coarser k-mesh that both codes took, VASP's gap with the supercell's PAW files differs from our DFT code's in HSE06 by +0.001 eV (+0.0%), and in DD-RSH-CAM by +0.015 eV (+0.7%).", "DD-RSH-CAM's share of exact exchange comes from the electronic permittivity in r²SCAN, and wasn't made self-consistent. Fitted to the screening in the random-phase approximation on r²SCAN's bands, its inverse range is 1.19 Å⁻¹.", "The search can still miss a lower structure. In 91 settled defects of a random sample, twelve further random starting structures at each charge that they held lowered the least energy at some Fermi level by over 0.1 eV in 11, in r²SCAN's first supercell. The median of those falls was 0.4 eV (17% of the gap), and the largest 1.9 eV. Counting unstable charges too, 27 of 424 states fell by over 0.1 eV. This record's values include no such further random structures.", "To scale any error here, 0.1 eV is 4.6% of this crystal's gap in HSE06. The tests and other runs of ours that the methods' notes cite mostly used earlier builds of the programs."], "on r²SCAN": ["Aligned by the mean electrostatic potential, HSE06's valence-band top lies 0.21 eV below r²SCAN's, and its conduction-band bottom 0.07 eV above r²SCAN's, whose gap is 1.87 eV with the supercell's settings. Unless it is said below, a deep level stays put while those edges move, so its depth changes by that edge's shift.", "With r²SCAN, VASP also relaxed the states that are stable or nearly so in a larger supercell, of 96 atoms whose images lie 14.2 Å apart, and corrected them likewise. That changed their energies by 0.00 eV at 0. The results include those changes, while the structures are the first cell's. Any other charge takes the change of the nearest one that was repeated. Counting from the valence-band top, the first cell alone gave no level in the gap.", "The defect is neutral at every Fermi level, with no level in the gap.", "At a charge of 0, it has 3 Al at 2.40 Å and 1 In at 2.56 Å, where As had 3 Al at 2.47 Å and 1 In at 2.61 Å.", "These energies put the crystal 11 meV per atom above its competing phases of other formulas, which is within the functional's error, so it is taken as level with them, which narrows the chemical potentials' range or fixes them.", "With the Fermi level at the valence-band top, the formation energy is 1.91 eV at a charge of +2. By these runs that charge is never stable, and in a larger cell the defect may not keep it.", "The chemical potentials rest on energies at 0 K in r²SCAN, by our DFT code, of the elements, the host and any competing phases, each relaxed within its symmetry and searched for lower magnetic states in small cells. Those phases were picked from lists of known and predicted crystals by earlier calculations and learned potentials' estimates, so one may have been missed. Unmeasured cells that seem to be only the host with a little of the guest weren't counted.", "The formation energy depends only on the difference between the two chemical potentials, and other pairs may give the same."], "on HSE06": ["Our DFT code then relaxed the perfect cell and two of the defect's structures in HSE06, on the same lattice. The perfect cell's atoms moved by up to 0.01 Å, which gained 0.00 eV, and the defect's structures were given the same moves beforehand. The valence-band top and the gap of 2.15 eV are HSE06's by our DFT code for the crystal's own cell, whose atoms were relaxed likewise, but on a k-mesh and with its symmetry kept. That hardly changed the gap.", "At each structure's end our DFT code searched for a lower electronic state, with the net spin free. The atoms were held in that search, so it can miss a state that is lower only once they have moved. For the states that count it found none more than 0.03 eV lower.", "With r²SCAN, VASP also relaxed the states that are stable or nearly so in a larger supercell, of 96 atoms whose images lie 14.2 Å apart, and corrected them likewise. That changed their energies by 0.00 eV at 0. HSE06 wasn't run in that cell, and its energies at those charges are given the same changes. Any other charge takes the change of the nearest one that was repeated.", "The defect is neutral at every Fermi level, with no level found in the gap. No positive state was found to be stable in the gap. No negative state was found to be stable in the gap.", "Counting from the valence-band top, the study from r²SCAN's energies, in the same gap, has no level in the gap.", "At a charge of 0, it has 3 Al at 2.40 Å and 1 In at 2.55 Å, where As had 3 Al at 2.47 Å and 1 In at 2.60 Å.", "The defect's own relaxation in HSE06 gained 0.02 eV at +2 and 0.00 eV at 0."], "on DD-RSH-CAM": ["Our DFT code then relaxed the perfect cell and two of the defect's structures in DD-RSH-CAM, on the same lattice. The perfect cell's atoms hardly moved. The valence-band top and the gap of 2.26 eV are DD-RSH-CAM's by our DFT code for the crystal's own cell, whose atoms were relaxed likewise, but on a k-mesh and with its symmetry kept. That hardly changed the gap. DD-RSH-CAM's share of exact exchange falls from 100% at short range to 11% at long range, which is the inverse of the crystal's electronic permittivity, and is half way between at 0.4 Å.", "At each structure's end our DFT code searched for a lower electronic state, with the net spin free. The atoms were held in that search, so it can miss a state that is lower only once they have moved. For the states that count it found none more than 0.03 eV lower.", "With r²SCAN, VASP also relaxed the states that are stable or nearly so in a larger supercell, of 96 atoms whose images lie 14.2 Å apart, and corrected them likewise. That changed their energies by 0.00 eV at 0. DD-RSH-CAM wasn't run in that cell, and its energies at those charges are given the same changes. Any other charge takes the change of the nearest one that was repeated.", "The defect is neutral at every Fermi level, with no level found in the gap. No positive state was found to be stable in the gap. No negative state was found to be stable in the gap.", "Counting from the valence-band top, the study from r²SCAN's energies, in HSE06's gap of 2.2 eV, has no level in the gap.", "At a charge of 0, it has 3 Al at 2.40 Å and 1 In at 2.56 Å, where As had 3 Al at 2.47 Å and 1 In at 2.61 Å.", "The defect's own relaxation in DD-RSH-CAM gained 0.01 eV at +2 and 0.00 eV at 0."]}, "run_times": ["HSE06 single point, with a search for lower states, in our DFT code (48 atoms): 124 s on 8 vCPUs (AMD EPYC).", "HSE06 relaxation, with a search for lower states, in our DFT code, 3 runs (48 atoms): 80 to 323 s each on 8 vCPUs (AMD EPYC, Intel Xeon).", "HSE06 band edges of the host in our DFT code, 2 runs (8 atoms): 7 to 12 s each on 16 vCPUs (AMD EPYC).", "HSE06 relaxation of the host's own cell in our DFT code (8 atoms): 13 s on 8 vCPUs (AMD EPYC).", "DD-RSH-CAM single point, with a search for lower states, in our DFT code (48 atoms): 121 s on 8 vCPUs (AMD EPYC).", "DD-RSH-CAM relaxation, with a search for lower states, in our DFT code, 3 runs (48 atoms): 56 to 277 s each on 8 vCPUs (AMD EPYC, Intel Xeon).", "DD-RSH-CAM band edges of the host in our DFT code, 2 runs (8 atoms): 8 to 15 s each on 16 vCPUs (AMD EPYC).", "DD-RSH-CAM relaxation of the host's own cell in our DFT code (8 atoms): 19 s on 8 vCPUs (AMD EPYC).", "HSE06 single point of a reference in our DFT code, 2 runs (2 to 4 atoms): 9 to 28 s each on 8 vCPUs (AMD EPYC).", "r²SCAN single point, with a search for lower states, in our DFT code, 2 runs (48 atoms): 37 to 89 s each on 8 vCPUs (AMD EPYC, Intel Xeon).", "r²SCAN single point of a reference in our DFT code, 2 runs (2 to 4 atoms): 3 to 5 s each on 8 vCPUs (AMD EPYC)."]}